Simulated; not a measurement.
{"formula": "Be2TeSe", "space_group": "I-42d", "property": "refractive index and optical absorption", "method": {"name": "r²SCAN by independent particles, moved to HSE06's gap, without excitons, local fields, phonons or spin–orbit coupling", "program": "dft", "known_error": "In our tests on 54 crystals with direct gaps over 1.2 eV, it missed the refractive index measured below the gap by 3% on average, while Abbe numbers were about a quarter too high, and absorption near the edge was often only half the measured."}, "notes": ["If p, d or f levels of Te form a band edge, spin–orbit coupling mixes them, which can brighten a weak or forbidden transition, though not one that parity forbids.", "The onsets share the error of HSE06's gap. In our tests on 150 semiconductors to which it gave 1 to 4 eV, HSE06 missed the measured gap by 0.3 eV on average, and was up to about 1 eV too narrow in ionic ones.", "The remaining notes are on the crystal's structure and ground state.", "The gap in r²SCAN is typically 20 to 30% too narrow, by our tests.", "With spin–orbit coupling a gap in r²SCAN is usually too narrow, so it needn't be nearer the real one than the gap without."], "caution": "Some of these results are doubtful; see the notes after them.", "values": {"refractive_index_at_long_wavelengths": 2.51, "electronic_permittivity": 6.28, "refractive_index_at_589_nm": 2.62, "birefringence_at_long_wavelengths": 0.003, "birefringence_at_589_nm": 0.003, "abbe_number": 18, "onset_of_direct_absorption_at_1_per_μm_eV": 4.14, "onset_above_band_gap_eV": 1.19, "onset_of_direct_absorption_at_10_per_μm_eV": 4.83, "direct_absorption_at_589_nm_per_μm": 0, "efficiency_of_an_ideal_solar_cell_0.5_μm_thick_by_direct_absorption_percent": 0.0}, "structure": {"cell": {"a": 5.413, "c": 10.812}, "sites": [["Be", "8d", 0.2778, 0.25, 0.125], ["Te", "4a", 0, 0, 0], ["Se", "4b", 0, 0, 0.5]], "relaxed_in": "r²SCAN", "starting_structure": "a calculated one from the Alexandria database"}, "ground_state": {"method": "r²SCAN", "program": "dft", "energy_above_hull_meV_per_atom": 28, "magnetic_order": "none"}, "notes_on_the_results": {"notes": ["Every transition is moved up by 0.33 eV, which makes the least direct gap 2.95 eV, as in HSE06. That is also its band gap.", "The transition across r²SCAN's least direct gap, at Γ, is forbidden or nearly so: its Kane energy 2|p|²/m is under 0.01 eV. The first transition at that point whose mean Kane energy is 1 eV or more lies 1.83 eV higher.", "Direct absorption that is under 1 per μm, but can still matter in a thick piece, begins at the least direct gap of 2.95 eV.", "The polarisations' onsets lie close together: their spread, from where one reaches 1 per μm to where all do, is 0.05 eV.", "Up to 10 eV, the mean ε₂, smoothed, has a peak of 21 at 6.1 eV.", "Sunlight (AM1.5G) offers 2.1 mA/cm² above the band gap of 2.95 eV, of which a film 500 nm thick on a mirror, with no reflection at its front, absorbs 0.0. With only the radiative loss of a perfect absorber with that gap, a film's efficiency would be 0.0%.", "Spin–orbit coupling, which is left out, narrows the least direct gap by 0.21 eV, and may move the onsets by as much. The Abbe number would be lower, with the edge so near to blue light."]}, "run_times": {"this_property": ["HSE06 single point with band energies (8 atoms, 75 k-points, bands at 1 k-point): 24 s on 16 vCPUs (AMD EPYC).", "r²SCAN single point with independent-particle optics, 2 runs (8 atoms, 5×5×5 k-mesh): 8 s (1 k-point for the optics, 16 empty bands) and 55 s (32 empty bands) on 4 vCPUs (AMD EPYC).", "Together these used 11 vCPU-minutes."]}}